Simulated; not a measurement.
{"formula": "Mg3BiSb", "space_group": "P3m1", "property": "Bader charges", "method": {"name": "r²SCAN+rVV10, with Bader's analysis of the density", "program": "our DFT code", "known_error": "In our tests on over 100 crystals, our DFT code's and VASP's mean charges of an element differed by 0.01 e in the median, and by about 0.3 e at most, in perchlorates, where our DFT code's match a calculation with all the electrons."}, "notes": ["Sites are numbered by element in the order of the structure's list, and are given only where an element's atoms differ by 0.05 e or more.", "A Bader charge is not an oxidation state: in a salt it's usually smaller, and in an alloy it also counts how the atoms share the space.", "Our own script averages the atoms' charges, and gives any maximum of the density on a bond between two like atoms of a non-metal or metalloid to those atoms.", "The values leave out spin–orbit coupling.", "The remaining notes are on the crystal's structure and ground state.", "The ground state's two gaps alone don't show whether spin–orbit coupling has inverted the bands.", "Without spin–orbit coupling, the gap in r²SCAN+rVV10 of a compound of Pb, Bi or Po can be far wider than the real one, as it is in PbTe and Bi₂Te₃.", "With spin–orbit coupling a gap in r²SCAN+rVV10 is usually too narrow, unless the bands are inverted, so it needn't be nearer the real one than the gap without."], "structure": {"cell": {"a": 4.599, "c": 7.295}, "sites": [["Mg", "1a", 0, 0, 0], ["Mg", "1b", "1/3", "2/3", 0.2624], ["Mg", "1c", "2/3", "1/3", 0.6403], ["Bi", "1a", 0, 0, 0.412], ["Sb", "1b", "1/3", "2/3", 0.8627]], "relaxed_in": "r²SCAN+rVV10", "starting_structure": "a calculated one from the Materials Project"}, "values": {"mean_charges_e": {"Mg": 1.56, "Bi": -2.29, "Sb": -2.38}, "charges_of_unlike_sites_e": {"Mg1": 1.55, "Mg2": 1.53, "Mg3": 1.59}, "mean_basin_volumes_Å3": {"Mg": 7.8, "Bi": 55.7, "Sb": 54.5}}, "ground_state": {"method": "r²SCAN+rVV10", "program": "our DFT code", "energy_above_hull_meV_per_atom": 6, "magnetic_order": "none"}, "run_times": {"this_property": ["Our DFT code, r²SCAN+rVV10 single point with Bader charges (5 atoms, 320 k-points): 13 s on 4 vCPUs (AMD EPYC)."]}}